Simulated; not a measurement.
{"formula": "CaCoRuSi2", "space_group": "I-4m2", "property": "relaxed structure and formation energy", "method": {"name": "r²SCAN", "program": "dft", "known_error": "On alloys and other crystals with few anions or none in our tests, it missed measured formation enthalpies by 0.05 eV per atom and volumes by 1.5% on average. Its competing phases and elements may have used any of our builds. Put on one zero, their energies agreed within 0.13 meV per atom in nine of ten, but about one magnetic run in fifty ended in another state."}, "notes": ["A learned potential took the relaxation's first steps, and DFT finished it. No distortion of lower symmetry was looked for, except any that an order of spins or orbitals brings, so the crystal may be unstable against one.", "The hull is built from a list of measured and predicted phases of these elements, in the same method. Most of those were relaxed by a learned potential and then loosely by DFT, which in a few left the potential's cell as it was.", "In our tests the cohesive energies of 22 transition metals missed by 0.4 eV per atom on average, and a compound carries its elements' errors in proportion.", "The states at the Fermi level are averaged over about 0.1 eV.", "Our list of phases has no other structure of this formula, so none was compared.", "r²SCAN puts the magnetic metals Cr, Fe and Co too low in energy beside many of their compounds, so one that has been made can seem unstable, most of all where that element is among its competing phases. In our tests, the formation energies of CoSb, Co₂P, Zr₂Co, HfCo₂, FeGe, FeSi and Cr₃Si lay about 0.1 to 0.2 eV per atom above measured ones, but those of Pt's alloys with Cr or Fe (CrPt₃, FePt, FePt₃ and Fe₃Pt) lay about as far below."], "values": {"formation_energy_eV_per_atom": -0.655, "energy_above_hull_meV_per_atom": 12, "cohesive_energy_eV_per_atom": 5.14, "band_gap_eV": 0.0, "states_at_fermi_level_per_eV_per_atom": 0.55, "unenhanced_sommerfeld_coefficient_mJ_per_K2_per_mol_of_atoms": 1.29, "density_g_per_cm3": 5.35, "volume_Å3_per_atom": 15.9, "magnetic_order": "none", "dimensions_of_bonding": 3, "is_polar": false, "nearest_neighbours_Å": {"Co–Si": 2.31, "Ru–Si": 2.31, "Ca–Si": 3.14}, "neighbours": {"Ca": "8 Si at 3.14 Å, 4 Co at 3.17 Å and 4 Ru at 3.17 Å [2 more Si at 3.59 Å]", "Co": "4 Si at 2.31 Å, 4 Ru at 2.85 Å and 4 Ca at 3.17 Å", "Ru": "4 Si at 2.31 Å, 4 Co at 2.85 Å and 4 Ca at 3.17 Å", "Si": "2 Co at 2.31 Å, 2 Ru at 2.31 Å, 1 Si at 2.62 Å and 4 Ca at 3.14 Å [1 more Ca at 3.59 Å]"}, "lowest_mixture_of_other_formulas": [{"formula": "CaCo2Si2", "space_group": "I4/mmm", "share_of_atoms": 0.5, "formation_energy_eV_per_atom": -0.547, "structure_is_from": "the Materials Project"}, {"formula": "CaRu2Si2", "space_group": "I4/mmm", "share_of_atoms": 0.5, "formation_energy_eV_per_atom": -0.786, "structure_is_by_analogy": true}], "energy_above_that_mixture_meV_per_atom": 12}, "structure": {"cell": {"a": 4.028, "c": 9.8}, "sites": [["Ca", "2a", 0, 0, 0], ["Co", "2c", 0, 0.5, 0.25], ["Ru", "2d", 0, 0.5, 0.75], ["Si", "4e", 0, 0, 0.3661]], "relaxed_in": "r²SCAN", "before_relaxation": {"source": "a calculated one from the Open Quantum Materials Database", "space_group": "I-4m2", "cell": {"a": 4.05, "c": 9.831}, "sites": [["Ca", "2a", 0, 0, 0], ["Co", "2c", 0, 0.5, 0.25], ["Ru", "2d", 0, 0.5, 0.75], ["Si", "4e", 0, 0, 0.3682]]}}, "notes_on_the_results": {"notes": ["The formation energy is relative to fcc Ca, ferromagnetic fcc Co (lower in r²SCAN than its usual form), hcp Ru and diamond Si.", "The relaxed crystal is itself among the listed phases, one from Alexandria.", "No lower state came from starting with parallel or opposed spins."]}, "run_times": {"relaxation_and_ground_state": ["The learned potential PET-OMat, first guess at the structure, which DFT may not use (5 atoms): 6 s on 4 vCPUs (Intel Xeon).", "r²SCAN single point, 11 runs: from 6 s (5 atoms, 400 k-points, light settings) to 29 s (10 atoms, 216 k-points, spin-polarised, light settings) on 4 vCPUs (AMD EPYC), summing to 2.3 min.", "r²SCAN single point (10 atoms, 256 k-points, spin-polarised, light settings): 17 s on 16 vCPUs (AMD EPYC).", "r²SCAN relaxation (5 atoms, 512 k-points, 6 steps): 12 s on 4 vCPUs (AMD EPYC).", "r²SCAN single point with band energies (5 atoms, 576 k-points, bands at 284 k-points): 14 s on 4 vCPUs (AMD EPYC).", "Together these used 16 vCPU-minutes."]}}